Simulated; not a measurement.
{"formula": "HgS", "space_group": "I-43m", "property": "spin–orbit splittings at the band edges", "method": {"name": "r²SCAN with spin–orbit coupling", "program": "dft", "known_error": "In our tests on 11 semiconductors with no atom heavier than tellurium, r²SCAN's split-off energies were typically 5% under the measured ones (in Carrier and Wei, arXiv:cond-mat/0403409), while its gaps are usually too narrow, and its spin splittings have had only one test against measurement (Sakano et al., arXiv:1205.3005)."}, "notes": ["The bands, and so the gap, were made self-consistent with spin–orbit coupling, with no atom moved.", "Coordinates of k are in the reciprocal axes of the conventional cell."], "caution": "The crystal's structure or ground state is in some doubt; see the notes after the results.", "structure": {"cell": {"a": 8.041}, "sites": [["Hg", "8c", 0.17, 0.17, 0.17], ["S", "8c", 0.3423, 0.3423, 0.3423]], "relaxed_in": "r²SCAN+rVV10", "starting_structure": "a calculated one from the Alexandria database"}, "values": {"r²SCAN_gap_without_the_coupling_eV": 0.46, "r²SCAN_gap_with_the_coupling_eV": 0.42, "valence_top_at": "near k = (0.98, 0.02, 0)", "conduction_bottom_at": "Γ", "valence_split_off_energy_eV": 0.093, "valence_spin_splitting_meV": 3, "conduction_spin_splitting_meV": 0, "conduction_spin_splitting_coefficient_α_eV_Å": "under 0.05"}, "measured": ["Measured on HgS (hexagonal, P3121): band gap 2.0 eV (300 K).", "Measured on HgS (P3221): band gap 2.0 eV.", "Measured on HgS (red HgS, P3121): band gap 2.1 eV."], "ground_state": {"method": "r²SCAN+rVV10", "program": "dft", "energy_above_hull_meV_per_atom": 194, "magnetic_order": "none"}, "notes_on_the_results": {"notes": ["Without the coupling, the valence edge at H is a threefold level. With it, the edge there is fourfold, counting spins, and a twofold level lies 93 meV lower, which is the split-off energy.", "Without the coupling, the conduction edge isn't a threefold level that lies clear of the other bands, so it gets no split-off energy.", "Spins at the valence edge: the band's two branches lie 3.3 meV apart. The edge lies 0.023 Å⁻¹ from H, where time reversal makes them meet, and 2.8 meV higher than the band there. At H the level is fourfold, or nearly, so no one linear coefficient describes it. In the directions that were tried, a step of 0.004 Å⁻¹ parts the two levels nearest the gap as an α of up to 0.09 eV Å would, which doesn't count.", "Spins at the conduction edge: the band's two branches lie within 1 meV of each other. Near Γ they have no splitting that is linear in k, or one with a coefficient under 0.05 eV Å.", "The remaining notes are on the crystal's structure and ground state.", "The crystal lies 194 meV per atom above another structure of this formula, a measured one (COD 9012082) in space group P3_221.", "In r²SCAN+rVV10, a gap as narrow as this crystal's is often half the real one, or less."]}, "run_times": {"this_property": ["r²SCAN single point, 2 runs (8 atoms): 6 s (32 k-points) and 12 s (6×6×6 k-mesh) on 4 vCPUs.", "r²SCAN single point with band energies, 2 runs (8 atoms, 5×5×5 k-mesh): 11 s (bands at 4 k-points) and 14 s (bands at 29 k-points) on 4 vCPUs (Intel Xeon).", "r²SCAN+SOC single point with band energies (8 atoms, 4×4×4 k-mesh, with a search for the band edges over many further k-points): 17 s on 16 vCPUs (Intel Xeon).", "Together these used 7.4 vCPU-minutes."]}}